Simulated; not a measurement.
{"formula": "Pd3Pt3In2", "space_group": "Pmmm", "property": "Bader charges", "method": {"name": "r²SCAN, with Bader's analysis of the density", "program": "our DFT code", "known_error": "In our tests on over 100 crystals, our DFT code's and VASP's mean charges of an element differed by 0.01 e in the median, and by about 0.3 e at most, in perchlorates, where our DFT code's match a calculation with all the electrons."}, "notes": ["Sites are numbered by element in the order of the structure's list, and are given only where an element's atoms differ by 0.05 e or more.", "A Bader charge is not an oxidation state: in a salt it's usually smaller, and in an alloy it also counts how the atoms share the space.", "Our own script averages the atoms' charges, and gives any maximum of the density on a bond between two like atoms of a non-metal or metalloid to those atoms.", "Electrons between the atoms, as in an electride, count as an atom's unless the density has a maximum there.", "The values leave out spin–orbit coupling."], "values": {"mean_charges_e": {"Pd": -0.18, "Pt": -0.5, "In": 1.01}, "charges_of_unlike_sites_e": {"Pd1": -0.21, "Pd2": -0.12, "Pd3": -0.2, "Pt1": -0.46, "Pt2": -0.52}, "mean_basin_volumes_Å3": {"Pd": 15.6, "Pt": 18.2, "In": 13.6}}, "structure": {"cell": {"a": 4.001, "b": 4.049, "c": 7.937}, "sites": [["Pd", "1a", 0, 0, 0], ["Pd", "1c", 0, 0, 0.5], ["Pd", "1f", 0.5, 0.5, 0], ["Pt", "1h", 0.5, 0.5, 0.5], ["Pt", "2r", 0, 0.5, 0.2507], ["In", "2s", 0.5, 0, 0.2478]], "relaxed_in": "r²SCAN", "starting_structure": "a calculated one from the Alexandria database"}, "ground_state": {"method": "r²SCAN", "program": "our DFT code", "energy_above_hull_meV_per_atom": 10, "magnetic_order": "none"}, "run_times": {"this_property": ["Our DFT code, r²SCAN single point with Bader charges (8 atoms, 700 k-points): 33 s on 4 vCPUs (AMD EPYC)."]}}